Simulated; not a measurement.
{"formula": "CdTe", "space_group": "F-43m", "property": "relaxed structure and ground state", "method": {"name": "PBE+D3", "program": "dft", "in_general": "The crystal is relaxed with density functional theory in a plane-wave PAW code, using PBE+D3, with spin. That is PBE, a GGA functional, with the D3(BJ) correction for dispersion forces. DFT starts from a learned potential's guess (PET-MAD or PET-OMat) where that lies near the starting structure, and from the starting structure too where the guess goes far. A few collinear magnetic orders are tried wherever a moment survives, and the relaxation keeps the starting symmetry unless such an order lowers it. All this is at 0 K, for perfectly ordered crystals, without zero-point energy, spin–orbit coupling or a Hubbard U.", "caveats": ["Spin–orbit coupling, which is left out, may narrow this gap. In our tests on 257 tellurides, pooled over methods from PBE and r²SCAN to hybrids and G₀W₀, it took 0.2 eV off the gap in the median, and up to 0.6."]}, "values": {"volume_Å3_per_atom": 34.59, "density_g_per_cm3": 5.76, "formation_energy_eV_per_atom": -0.354, "band_gap_eV": 0.72, "least_direct_gap_eV": 0.72, "magnetic_order": "none"}, "structure": {"cell": {"a": 6.517}, "sites": [["Cd", "4a", 0, 0, 0], ["Te", "4c", 0.25, 0.25, 0.25]], "relaxed_in": "PBE+D3", "starting_structure": "a measured one from the Crystallography Open Database", "before_relaxation": {"space_group": "F-43m", "cell": {"a": 6.48}, "sites": [["Cd", "4a", 0, 0, 0], ["Te", "4c", 0.25, 0.25, 0.25]]}}, "measured": ["Measured at an unlisted temperature: a = 6.480 Å (Wyckoff, Crystal Structures, volume 1, 1963; COD 9008840). The relaxed volume is 1.7% larger."], "notes_on_the_results": {"notes": ["Relaxed CdTe: space group F-43m, 2 atoms in the primitive cell, 34.59 Å³ per atom, 5.76 g/cm³", "Neighbours: Cd has 4 Te at 2.82 Å [CdTe₄ tetrahedron]. Te has 4 Cd at 2.82 Å.", "Formation energy: −0.354 eV per atom, from hcp Cd (space group P6_3/mmc) and trigonal Te (space group P3_121).", "Magnetism: no moments survive from a start with parallel spins.", "Band gap (PBE+D3): 0.72 eV, direct, at Γ. Spin–orbit coupling, which is left out, may narrow this gap. In our tests on 257 tellurides, pooled over methods from PBE and r²SCAN to hybrids and G₀W₀, it took 0.2 eV off the gap in the median, and up to 0.6."]}, "run_times": {"this_calculation": ["PBE+D3 single point, 3 runs (2 atoms): from 2 s (5×5×5 k-mesh, spin-polarised) to 6 s (8×8×8 k-mesh) on 4 vCPUs (Intel Xeon), summing to 10 s.", "PBE+D3 relaxation (2 atoms, 7×7×7 k-mesh, 5 steps): 14 s on 4 vCPUs (Intel Xeon).", "PBE+D3 single point with band energies, 2 runs (2 atoms, 7×7×7 k-mesh): 1 s (bands at 2 k-points) and 2 s (bands at 72 k-points) on 4 vCPUs.", "s-dftd3, D3 dispersion energies at several volumes (2 atoms): 2 s on 4 vCPUs (AMD EPYC).", "Together these used 1.9 vCPU-minutes."]}}